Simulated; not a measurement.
{"formula": "CaAuSi2", "space_group": "P2_1/m", "property": "relaxed structure and formation energy", "method": {"name": "r²SCAN", "program": "our DFT code", "known_error": "On alloys and other crystals with few anions or none in our tests, it missed measured formation enthalpies by 0.05 eV per atom and volumes by 1.5% on average. Its competing phases and elements may have used any of our builds. Put on one zero, their energies agreed within 0.13 meV per atom in nine of ten, but about one magnetic run in fifty ended in another state."}, "notes": ["A learned potential took the relaxation's first steps, and DFT finished it. No distortion of lower symmetry was looked for, except any that an order of spins or orbitals brings, so the crystal may be unstable against one.", "The values with spin–orbit coupling rest on a further run, with no atom moved. All the others leave it out. In our tests on six compounds, our DFT code and VASP differed by 0.01 eV per atom on average in the coupling's effect on the formation energy.", "The hull is built from a list of measured and predicted phases of these elements, in the same method. Most of those were relaxed by a learned potential and then loosely by DFT, which in a few left the potential's cell as it was.", "In our tests the cohesive energies of 22 transition metals missed by 0.4 eV per atom on average, and a compound carries its elements' errors in proportion.", "The states at the Fermi level are averaged over about 0.1 eV.", "A label such as Si1 counts that element's sites, in the structure's order.", "The formation energy is relative to fcc Ca, fcc Au and diamond Si.", "Our list of phases has no other structure of this formula, so none was compared."], "values": {"formation_energy_eV_per_atom": -0.497, "energy_above_hull_meV_per_atom": 62, "cohesive_energy_eV_per_atom": 4.21, "band_gap_eV": 0.0, "states_at_fermi_level_per_eV_per_atom": 0.21, "unenhanced_sommerfeld_coefficient_mJ_per_K2_per_mol_of_atoms": 0.5, "density_g_per_cm3": 6.22, "volume_Å3_per_atom": 19.58, "magnetic_order": "none", "formation_energy_with_spin_orbit_eV_per_atom": -0.512, "band_gap_with_spin_orbit_eV": 0.0, "states_at_fermi_level_with_spin_orbit_per_eV_per_atom": 0.22, "dimensions_of_bonding": 3, "is_polar": false, "nearest_neighbours_Å": {"Si–Si": 2.33, "Au–Si": 2.43, "Ca–Si": 3.09}, "neighbours": {"Ca": "9 Si at 3.09 to 3.34 Å and 4 Au (2 at 3.10 and 2 at 3.25 Å)", "Au": "5 Si at 2.43 to 2.73 Å and 4 Ca (2 at 3.10 and 2 at 3.25 Å)", "Si1": "2 Si at 2.33 Å, 1 Au at 2.43 Å and 6 Ca at 3.09 to 3.30 Å", "Si2": "2 Si at 2.47 Å, 4 Au (1 at 2.51, 2 at 2.70 and 1 at 2.73 Å) and 3 Ca (1 at 3.31 and 2 at 3.34 Å)"}, "shortest_distances_of_other_pairs_Å": {"Ca–Ca": 3.88, "Au–Au": 3.88}, "lowest_mixture_of_other_formulas": [{"formula": "CaAuSi", "space_group": "Imm2", "share_of_atoms": 0.75, "formation_energy_eV_per_atom": -0.744, "structure_is_from": "OQMD"}, {"formula": "Si", "share_of_atoms": 0.25}], "energy_above_that_mixture_meV_per_atom": 62}, "structure": {"cell": {"a": 4.35, "b": 3.879, "c": 9.406, "beta": 99.13}, "sites": [["Ca", "2e", 0.063, 0.25, 0.1947], ["Au", "2e", 0.4153, 0.25, 0.6696], ["Si", "2e", 0.4647, 0.25, 0.9306], ["Si", "2e", 0.8308, 0.25, 0.5131]], "relaxed_in": "r²SCAN", "before_relaxation": {"source": "a calculated one from the Alexandria database", "space_group": "P2_1/m", "cell": {"a": 4.367, "b": 3.902, "c": 9.477, "beta": 98.94}, "sites": [["Ca", "2e", 0.0602, 0.25, 0.1927], ["Au", "2e", 0.4177, 0.25, 0.6704], ["Si", "2e", 0.467, 0.25, 0.9315], ["Si", "2e", 0.8316, 0.25, 0.5129]]}}, "notes_on_the_results": {"notes": ["No moments survive from a start with parallel spins."]}, "run_times": {"relaxation_and_ground_state": ["The learned potential PET-MAD, first guess at the structure, which DFT may not use (8 atoms): 14 s on 4 vCPUs (AMD EPYC).", "Our DFT code, r²SCAN single point, 3 runs (8 atoms): from 13 s (60 k-points, spin-polarised) to 15 s (210 k-points, spin-polarised, light settings) on 4 vCPUs (AMD EPYC), summing to 42 s.", "Our DFT code, r²SCAN single point (8 atoms, 576 k-points): 9 s on 16 vCPUs (AMD EPYC).", "Our DFT code, r²SCAN relaxation (8 atoms, 252 k-points, 7 steps): 12 s on 16 vCPUs (AMD EPYC).", "Our DFT code, r²SCAN single point with band energies (8 atoms, 270 k-points, bands at 376 k-points): 10 s on 16 vCPUs (AMD EPYC).", "Our DFT code, r²SCAN single point with density of states (8 atoms, 128 k-points, 1,024-point k-mesh for the density of states): 10 s on 16 vCPUs (AMD EPYC).", "Our DFT code, r²SCAN+SOC single point with density of states (8 atoms, 128 k-points, 1,024-point k-mesh for the density of states): 34 s on 16 vCPUs (AMD EPYC).", "Together these used 24 vCPU-minutes."]}}